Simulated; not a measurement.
{"formula": "CdCr2S4", "space_group": "Fd-3m", "property": "the electronic and static permittivities, Born charges and optical vibrations at Γ", "method": {"name": "the dielectric response, starting from the crystal as relaxed in r²SCAN+D4", "program": "our DFT code", "run_in": "r²SCAN+D4, with HSE06's ε∞", "as_run": ["Our DFT code calculated the vibrations at Γ and the Born charges in r²SCAN+D4, from the forces and the Berry phases with atoms moved, for the relaxed crystal, in its magnetic order. Perturbation theory here doesn't take that functional with spin, so the electronic permittivity is HSE06's, on the same structure. In our tests HSE06's electronic permittivity was 5% below the measured one in MnO, and 7 to 25% below PBEsol+U's in four oxides."], "by_quantity": ["birefringence: HSE06, on the structure from r²SCAN+D4, of the electrons alone, at long wavelengths; in size", "electronic permittivity: HSE06, on the structure from r²SCAN+D4", "refractive index: HSE06, on the structure from r²SCAN+D4, of the electrons alone, at long wavelengths"], "in_general": "Perturbation theory gives the electronic permittivity and, except in most magnets, the Born charges. Where it can't take the ground state's functional, another stands in. Harmonic vibrations give the ions' part. Against measurements, r²SCAN's electronic permittivity was typically 5% off (HSE06's 2%), at worst 31% high or 66% low, and the top frequency 3%. Across 120 crystals, r²SCAN's static permittivity was typically 4% off below 20, and 21% above. Our DFT code gives the electrons' response and force constants. A repeat uses VASP. Our own scripts take slopes where runs give only forces or Berry phases, impose symmetry and sum rules, find the modes, and apply Gonze and Lee's formulas."}, "notes": ["Our DFT code calculated the vibrations at Γ and the Born charges in r²SCAN+D4, from the forces and the Berry phases with atoms moved, for the relaxed crystal, in its magnetic order. Perturbation theory here doesn't take that functional with spin, so the electronic permittivity is HSE06's, on the same structure. In our tests HSE06's electronic permittivity was 5% below the measured one in MnO, and 7 to 25% below PBEsol+U's in four oxides."], "structure": {"origin_choice": 2, "cell": {"a": 10.242}, "sites": [["Cd", "8a", 0.125, 0.125, 0.125], ["Cr", "16d", 0.5, 0.5, 0.5], ["S", "32e", 0.265, 0.265, 0.265]], "relaxed_in": "r²SCAN+D4", "starting_structure": "a measured one from the Crystallography Open Database"}, "values": {"electronic_permittivity": "7.32 (in HSE06, on the structure from r²SCAN+D4)", "static_permittivity": 10.2, "refractive_index": "2.706 (in HSE06, on the structure from r²SCAN+D4)", "birefringence": "0 (in HSE06, on the structure from r²SCAN+D4)", "lowest_optical_vibration_at_Γ_in_cm⁻¹": "98 (in r²SCAN+D4)", "highest_vibration_at_Γ_without_the_longitudinal_shift_in_cm⁻¹": "394 (in r²SCAN+D4)", "highest_vibration_at_Γ_with_the_longitudinal_shift_in_cm⁻¹": 394}, "notes_on_the_results": {"notes": ["Electronic permittivity ε∞, with the ions held: 7.32. Well below the gap and above the vibrations, the mean gives a refractive index of 2.706.", "Born charges in e, as means over directions: Cd +2.27, Cr +2.28 (principal values +1.49, +1.49 and +3.87), S −1.71.", "Static permittivity, with the ions free and the cell held: 10.2. Of the 2.92 that the ions add to the mean, 1.75 comes from the vibration at 317 cm⁻¹ (kinetic energy 52% Cr and 48% S), 0.65 from that at 103 cm⁻¹ (53% Cd, 24% S and 23% Cr) and 0.34 from that at 373 cm⁻¹ (67% S and 32% Cr). The polar vibrations' mean frequency, weighted by what each adds and taken over inverse squares, is 187 cm⁻¹.", "Optical vibrations at Γ, without the longitudinal shift, in cm⁻¹: 98 (×3), 103* (×3), 130 (×3), 208 (×2), 234 (×3), 250* (×3), 254 (×2), 279 (×3), 299 (×2), 299 (×3), 308, 317* (×3), 347 (×3), 373* (×3), 383, 394. Those marked * are infrared-active. The lowest one's kinetic energy is 92% Cd, and the highest one's 100% S. With the field that a long polar wave brings, the polar vibrations reach 390 cm⁻¹ at most, so the highest frequency is still the 394 of one that isn't polar.", "For comparison, the crystal was relaxed again and calculated wholly in PBEsol, with a U of 2.8 eV on Cr, without dispersion forces. Its volume there is 0.4% smaller. That gives a mean electronic permittivity of 9.35 and a static one of 11.6, with the lowest vibration at 95 cm⁻¹."]}, "run_times": {"this_calculation": ["Our DFT code, r²SCAN+D4 finite-difference Γ-point phonons with their ground state (14 atoms, 5×5×5 k-mesh, spin-polarised): 92 s on 16 vCPUs (Intel Xeon).", "Our DFT code, r²SCAN+D4 single point with Berry-phase polarisation, 2 runs (14 atoms, 5×5×5 k-mesh, spin-polarised): 1.7 to 3.8 min each on 4 vCPUs (Intel Xeon).", "Our DFT code, r²SCAN+D4 single point with Berry-phase polarisation, 3 runs (14 atoms, 5×5×5 k-mesh, spin-polarised): 50 to 94 s each on 16 vCPUs, summing to 3.7 min.", "Our DFT code, HSE06 single point (14 atoms, 3×3×3 k-mesh, spin-polarised): 1.7 min on 16 vCPUs (Intel Xeon).", "Our DFT code, HSE06 DFPT permittivity and Born charges with their ground state (14 atoms, 3×3×3 k-mesh, 6×6×6 k-mesh for the field's response in a reduced basis, 2×2×2 k-mesh for the exact exchange in that response, spin-polarised): 10 min on 32 vCPUs (Intel Xeon).", "Our DFT code, PBEsol+U single point, 2 runs (14 atoms, spin-polarised): 17 s (4×4×4 k-mesh) and 29 s (5×5×5 k-mesh) on 4 vCPUs (AMD EPYC).", "Our DFT code, PBEsol+U relaxation (14 atoms, 4×4×4 k-mesh, spin-polarised, 4 steps): 48 s on 4 vCPUs (AMD EPYC).", "Our DFT code, PBEsol+U single point with band energies, 3 runs (14 atoms, 5×5×5 k-mesh, spin-polarised): from 28 s (bands at 6 k-points) to 37 s (bands at 21 k-points) on 4 vCPUs, summing to 97 s.", "Our DFT code, PBEsol+U DFPT Γ-point phonons, permittivity and Born charges with their ground state (14 atoms, 5×5×5 k-mesh, 8×8×8 k-mesh for the field's response in a reduced basis, spin-polarised): 5.2 min on 16 vCPUs (Intel Xeon).", "Together these used 9.2 vCPU-hours."]}}